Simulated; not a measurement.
{"step": "Pt(CH3)(CO)* → Pt(CH3)* + CO*", "face": "Pt(111)", "about": "Part of a network of reactions for the thermal atomic layer deposition of Pt on itself. The slab was cut from the crystal at rev-vdW-DF2's lattice (a = 3.954 Å), and is 6.8 Å thick, with its lowest 50% of atoms held. In rev-vdW-DF2's tests of this slab with Cl, CO and an adatom, a finer k-mesh than the energies' moved an energy of adsorption by up to 0.02 eV (1.5%), a wider cell (where the site was the same) by 0.03 eV (1.7%), and more held layers by 0.04 eV (2.7%), where the percentages are of those energies' mean size.", "method": "Plane-wave PAW DFT in our DFT code. rev-vdW-DF2 made the structures and vibrations, from starts that learned potentials proposed, and r²SCAN+rVV10, optB88-vdW and RPBE are single points on those structures. optB88-vdW is close kin to rev-vdW-DF2, so their agreement shows little, and RPBE has no dispersion, so it binds large fragments too weakly. A star marks what is adsorbed. Each fragment is alone in its cell on a clean face, where a film that grows is crowded and rough. Energies are electronic, with no zero-point energy unless they say so. The slab is Pt76, with its lowest 38 atoms held, in a cell of 1.29 nm² by 25 Å, with a dipole correction. Its k-mesh is 2×2 shifted for structures and 3×3 shifted for energies, which are extrapolated from a Gaussian smearing of 0.2 eV. Each energy had a search for lower electronic states. rev-vdW-DF2's also tested for a magnet, and the other methods have spin only where it found one. Wavenumbers are with the slab held still, so by the reduced mass the stretch of a bond to one of its atoms is too low, by up to about half where that atom is much the lighter. Reactants and products are each at their lowest found, and apart, from runs that aren't among those timed here. Atoms count as bonded within 1.22 times the sum of their covalent radii plus 0.1 Å, and hollows of different stacking aren't told apart.", "search": "The learned potential PET-MAD began 18 scans and 40 guesses with the bonds half made, and refined the lowest, which it also tried at 24 other places. Another learned potential climbed from 32 copies of the lowest tops. DFT tried 3 of the lowest paths, and a lower one may exist. Moves between sites and conformers are taken to be faster than the step. One calculator jumped between all these structures, which is the likely cause of any warning on its trajectory's energy.", "known_errors": ["Against 15 barriers of small molecules on Ru, Rh, Ir and NiAl, derived from measurements (three are those of functionals that match molecular beams, one of them RPBE), the mean absolute error was 0.41 eV (46% of the mean size) in rev-vdW-DF2, 0.50 (55%) in r²SCAN+rVV10, 0.35 (39%) in optB88-vdW and 0.16 (18%) in RPBE. On average rev-vdW-DF2 put the 7 from the gas 0.56 eV (77%) too low, the 5 splittings on the surface 0.29 eV (31%) too low and the 3 recombinations 0.28 eV (22%) too high. In rev-vdW-DF2, 29 differences between them of over 0.2 eV (0.87 on average) were 58% off, and 86% had the right sign. So rev-vdW-DF2 missed our pass mark (0.2 eV and 25%, with differences under 50% off and 85% right in sign). RPBE met it. Trends between faces are barely tested. No measured case had a halogen, a precursor or a large ligand, or was on Mo or a silicide.", "In all 26 whole reactions that were checked against tabulated enthalpies (of metal halides, carbonyls and RuO₄), all four methods put the way from the gaseous precursor to the film too far uphill, by a mean 1.6 to 1.9 eV a molecule (47% to 57% of the mean size). Their spread doesn't show this error, and how it's shared among the steps is unknown.", "A random 162 steps were searched again on PET-MAD alone, about three times as hard and from another seed. In rev-vdW-DF2 its top was over 0.1 eV lower (about 14% of a typical barrier) in 24, and that much higher in 11. Only 10 of the lower ones were converged saddles that lead to the products, and those were at most 0.5 eV lower.", "As a test of the program alone, VASP made r²SCAN+rVV10 single points on the same structures for 1099 steps of smaller fragments without spin. Its barriers differed from our DFT code's by a mean 0.004 eV (0.6% of their mean size), and by at most 0.03."], "outcome": "The top is a saddle that was converged on DFT's forces, with a negative curvature along its mode. DFT relaxations from its two sides gave the structures before and after it. Those could stop at 0.05 eV/Å, so either may be a shelf and no true minimum.", "top_above_the_reactants_eV": {"rev-vdW-DF2": 0.35, "r²SCAN+rVV10": 0.32, "optB88-vdW": 0.34, "RPBE": 0.39, "range": "0.07 eV, 20% of their mean size (0.03 eV without RPBE)"}, "reaction_energy_eV": {"rev-vdW-DF2": 0.0, "r²SCAN+rVV10": -0.04, "optB88-vdW": 0.04, "RPBE": 0.02, "range": "0.08 eV, of values near zero (0.08 eV without RPBE)", "signs": "differ"}, "rates": {"about": "By transition-state theory, at kT/h over the highest in free energy of the top and the two sides, with no tunnelling, diffusion or count of equivalent paths. Where two fragments meet, a constant is per site, and is to be multiplied by both coverages. The adsorbate's atoms vibrate harmonically on a rigid slab, with imaginary modes and those under 50 cm⁻¹ raised to that, which understates the entropy of what is loosely bound.", "°C": [200, 300, 400], "forward": {"rev-vdW-DF2_zero_point_change_to_the_top_eV": -0.02, "rev-vdW-DF2_prefactor_over_the_top_at_300_°C_per_s": "7.0e+12", "log10_rate_constant_per_s": {"rev-vdW-DF2": [9.3, 9.9, 10.4], "r²SCAN+rVV10": [9.6, 10.2, 10.6], "optB88-vdW": [9.4, 10.1, 10.5], "RPBE": [8.9, 9.6, 10.1], "range": [0.7, 0.6, 0.5], "range_without_RPBE": [0.3, 0.3, 0.2]}}, "backward": {"rev-vdW-DF2_zero_point_change_to_the_top_eV": 0.01, "rev-vdW-DF2_prefactor_over_the_top_at_300_°C_per_s": "8.9e+12", "log10_rate_constant_per_s": {"rev-vdW-DF2": [9.2, 9.8, 10.3], "r²SCAN+rVV10": [9.0, 9.7, 10.2], "optB88-vdW": [9.7, 10.3, 10.7], "RPBE": [8.9, 9.6, 10.1], "range": [0.8, 0.7, 0.6], "range_without_RPBE": [0.7, 0.6, 0.5]}}}, "in_rev-vdW-DF2": {"apart": {"Pt(CH3)(CO)*": "Pt to 3 Pt; C to 1 Pt", "Pt(CH3)*": "Pt to 3 Pt", "CO*": "C to 3 Pt"}, "along_the_path": {"before": {"eV_against_the_top_on_the_structures_mesh": -0.24, "parting_Pt1–C6_Å": 2.01, "bonded": "Pt to 3 Pt; C to 1 Pt"}, "top": {"eV_against_the_top_on_the_structures_mesh": 0.0, "parting_Pt1–C6_Å": 2.62, "bonded": "Pt to 3 Pt; C to 1 Pt"}, "after": {"eV_against_the_top_on_the_structures_mesh": -0.09, "parting_Pt1–C6_Å": 3.42, "bonded": "Pt to 3 Pt; C to 1 Pt"}}, "at_the_top": {"bonds_to_the_slab_Å": {"Pt1–Pt(s)": [2.56, 2.56, 2.79], "C6–Pt(s)": [1.87]}, "own_bonds_Å": {"Pt1–C2": 2.01, "C2–H3": 1.1, "C2–H4": 1.1, "C2–H5": 1.1, "C6–O7": 1.16}, "bader_charge_e": 0.03, "bader_charges_e": {"Pt1": 0.09, "C2": -0.12, "H3": 0.05, "H4": 0.04, "H5": 0.04, "C6": 1.0, "O7": -1.08}, "work_function_eV": {"clean": 5.95, "with_it": 5.47}, "d_band_centre_of_the_bonded_atoms_when_clean_eV": -2.18, "largest_move_of_a_slab_atom_Å": 0.22, "wavenumbers_cm-1": "121i 45 49 55 96 115 122 124 227 394 441 544 659 733 1156 1339 1383 1963 2898 2987 3029", "structure_Å": "Pt1 0.00 0.00 1.91; C2 -0.56 -1.29 3.35; H3 -0.95 -2.24 2.97; H4 -1.32 -0.75 3.93; H5 0.36 -1.46 3.94; C6 1.04 2.40 2.07; O7 1.14 2.62 3.21; Pt(s) -0.82 -1.89 0.03; Pt(s) 1.61 -0.32 -0.05; Pt(s) -1.34 0.97 -0.04; Pt(s) 1.09 2.53 0.21"}}, "run_times": ["a search for a fragment's poses with the learned potential PET-MAD (83 atoms): 611 s on 16 vCPUs (AMD EPYC).", "a search for a step's saddles with the learned potential PET-MAD (83 atoms): 1,599 s on 16 vCPUs (Intel Xeon).", "rev-vdW-DF2 search for a saddle and its ends in our DFT code, with the learned potential PET-MAD choosing the steps (83 atoms): 1,308 s on 16 vCPUs (AMD EPYC).", "rev-vdW-DF2 relaxation of a slab in our DFT code (76 atoms): 85 s on 16 vCPUs (Intel Xeon).", "rev-vdW-DF2 single point on a slab in our DFT code, with a search for lower electronic states, 3 runs (76 to 83 atoms): 26 to 482 s each on 16 vCPUs (AMD EPYC).", "r²SCAN+rVV10 single point on a slab in our DFT code, with a search for lower electronic states, 2 runs (76 to 83 atoms): 201 to 278 s each on 16 vCPUs (AMD EPYC).", "optB88-vdW single point on a slab in our DFT code, with a search for lower electronic states, 2 runs (76 to 83 atoms): 106 to 155 s each on 16 vCPUs (AMD EPYC, Intel Xeon).", "RPBE single point on a slab in our DFT code, with a search for lower electronic states, 2 runs (76 to 83 atoms): 71 to 88 s each on 16 vCPUs (AMD EPYC, Intel Xeon).", "searches for saddles and their ends with a learned potential, and not DFT (83 atoms): 22 s on one shared H100.", "rev-vdW-DF2 force constants of an adsorbate by finite differences in our DFT code, 2 runs (83 atoms): 609 to 811 s each on 16 vCPUs (AMD EPYC, Intel Xeon)."]}